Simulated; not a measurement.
{"formula": "Ba2SbAs", "space_group": "Cm", "property": "plasma frequency and Fermi velocity", "method": {"name": "r²SCAN+rVV10", "program": "The DFT code and BoltzTraP2 26.3.1", "known_error": "In our tests on 28 metals, its plasma frequencies missed the measured ones by 13% in the median and were mostly too high, most of all in the magnets Fe and FeSn, at 1.7 and 2.6 times the measured."}, "notes": ["BoltzTraP2 interpolated the bands from 1148 irreducible k-points. The sums over the Fermi surface are at 300 K, without spin–orbit coupling. The plasma frequency is Drude's, unscreened. All electrons are taken to have one mean free path λ, which isn't calculated. Correlations that make electrons heavier are left out."], "caution": "Some of these results are doubtful; see the notes after them.", "structure": {"cell": {"a": 12.099, "b": 4.735, "c": 5.147, "beta": 99.72}, "sites": [["Ba", "2a", 0, 0, 0], ["Ba", "2a", 0.2541, 0, 0.4638], ["Sb", "2a", 0.5419, 0, 0.5428], ["As", "2a", 0.7257, 0, 0.9147]], "relaxed_in": "r²SCAN+rVV10", "starting_structure": "a calculated one from the Alexandria database"}, "values": {"plasma_frequency_eV": 0.21, "rms_fermi_velocity_1e5_m_per_s": 2.05, "resistivity_times_mean_free_path_1e-16_ohm_m2": null, "lowest_plasma_frequency_eV": 0.16, "highest_plasma_frequency_eV": 0.27, "resistivity_times_mean_free_path_along_best_axis_1e-16_ohm_m2": null, "resistivity_times_mean_free_path_along_worst_axis_1e-16_ohm_m2": null}, "ground_state": {"method": "r²SCAN+rVV10", "program": "dft", "energy_above_hull_meV_per_atom": 71, "magnetic_order": "none"}, "notes_on_the_results": {"notes": ["The plasma frequency is 0.27 eV along b, 0.19 at 21° from the normal to the ab plane and 0.16 along [10−1], with a root mean square of 0.21. On their own k-mesh, these sums have 0.015 states per eV and atom at the Fermi level.", "The resistivity times λ is 1800 × 10⁻¹⁶ Ω m² along b, 2600 at 30° from [101] and 3800 at 15° from [10−1], with a harmonic mean of 2500. A product of over 999 isn't given as a value, since it is only rough, and the k-mesh's noise can make it far too low.", "A plasma frequency under 0.2 eV may be mostly the k-mesh's noise.", "In this method it has few carriers, whose number rests on a slight overlap of the bands, so these figures are only rough.", "The remaining notes are on the crystal's structure and ground state.", "The ground state's bands, in r²SCAN+rVV10, touch or overlap only slightly, and that functional can close a real gap."]}, "run_times": {"this_property": ["r²SCAN+rVV10 single point with band energies, 5 runs (4 atoms, 360 k-points): from 9 s (bands at 152 k-points) to 20 s (bands at 1,148 k-points) on 16 vCPUs (AMD EPYC), summing to 63 s.", "BoltzTraP2, band interpolation and Boltzmann transport, 3 runs (4 atoms): from 2 s (2 bands, 152 irreducible k-points) to 5 s (3 bands, 1,148 irreducible k-points) on 4 vCPUs (Intel Xeon), summing to 9 s.", "Together these used 17 vCPU-minutes."]}}